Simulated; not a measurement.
{"formula": "Cd2Sb2O7", "space_group": "Imma", "property": "band gap", "method": {"name": "HSE06, without phonons or spin–orbit coupling, but for the values that name the coupling", "program": "dft", "known_error": "In our tests on 31 oxides and halides of Zn, Cd, Ga, In, Ge, Sn or Sb, HSE06's gap was nearly always narrower than the measured one, by 0.55 eV on average."}, "notes": ["The change that spin–orbit coupling makes to the gap is from HSE06 made self-consistent with it.", "The remaining notes are on the crystal's structure and ground state.", "A real form can lie above another if it is made at high pressure or temperature. DFT can also misrank two forms, as r²SCAN puts rutile above anatase, and hcp Co above bcc."], "values": {"band_gap_eV": 2.53, "gap_type": "direct", "valence_top_at": "Γ", "conduction_bottom_at": "Γ", "least_direct_gap_eV": 2.53, "band_gap_with_spin_orbit_eV": 2.53, "least_direct_gap_with_spin_orbit_eV": 2.53}, "structure": {"cell": {"a": 7.244, "b": 10.228, "c": 7.388}, "sites": [["Cd", "4a", 0, 0, 0], ["Cd", "4c", 0.25, 0.25, 0.25], ["Sb", "4b", 0, 0, 0.5], ["Sb", "4d", 0.25, 0.25, 0.75], ["O", "4e", 0, 0.25, 0.8468], ["O", "8h", 0, 0.0968, 0.2633], ["O", "16j", 0.2065, 0.1177, 0.5634]], "relaxed_in": "r²SCAN", "starting_structure": "a calculated one from the Materials Project"}, "ground_state": {"method": "r²SCAN", "program": "dft", "energy_above_hull_meV_per_atom": 12, "band_gap_eV": 1.51, "band_gap_with_spin_orbit_eV": 1.51, "magnetic_order": "none"}, "notes_on_the_results": {"notes": ["The remaining notes are on the crystal's structure and ground state.", "The crystal lies 12 meV per atom above another structure of this formula, one from the Materials Project in space group Fd-3m."]}, "run_times": {"this_property": ["HSE06 single point with band energies (22 atoms, 45 k-points, bands at 5 k-points): 29 s on 16 vCPUs (AMD EPYC).", "HSE06 single point (22 atoms, 16 k-points): 13 s on 16 vCPUs (AMD EPYC).", "HSE06+SOC single point (22 atoms, 16 k-points): 1.8 min on 16 vCPUs (AMD EPYC).", "Together these used 39 vCPU-minutes."]}}